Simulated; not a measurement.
{"formula": "Tl2SnS3", "space_group": "Cmcm", "property": "relaxed structure and ground state", "method": {"name": "BEEF-vdW", "program": "VASP 6.6.1", "in_general": "The crystal is relaxed with density functional theory in VASP, a plane-wave PAW code, using BEEF-vdW, a nonlocal van der Waals functional that was trained on molecules, solids and surfaces, with spin. DFT starts from a learned potential's guess (PET-MAD or PET-OMat) where that lies near the starting structure, and from the starting structure too where the guess goes far. A few collinear magnetic orders are tried wherever a moment survives, and the relaxation keeps the starting symmetry unless such an order lowers it. All this is at 0 K, for perfectly ordered crystals, without zero-point energy, spin–orbit coupling or a Hubbard U. VASP gives the energies, forces and stresses, and our own optimiser moves the atoms and the cell, with the stress corrected for the finite cutoff.", "caveats": ["Spin–orbit coupling, which is left out, may narrow this gap. In our tests on 202 insulators with thallium, pooled over methods from PBE and r²SCAN to hybrids and G₀W₀, it took 0.15 eV off the gap in the median, and up to 1.0."]}, "structure": {"cell": {"a": 3.949, "b": 24.251, "c": 7.635}, "sites": [["Tl", "4c", 0, 0.0102, 0.25], ["Tl", "4c", 0, 0.8417, 0.25], ["Sn", "4c", 0, 0.6471, 0.25], ["S", "4c", 0, 0.2107, 0.25], ["S", "8f", 0, 0.4121, 0.001]], "relaxed_in": "BEEF-vdW", "starting_structure": "a measured one from the Crystallography Open Database", "before_relaxation": {"space_group": "C2/m", "cell": {"a": 23.052, "b": 3.837, "c": 7.386, "beta": 94.04}, "sites": [["Tl", "4i", 0.0059, 0, 0.2525], ["Tl", "4i", 0.1636, 0, 0.7875], ["Sn", "4i", 0.3509, 0, 0.7188], ["S", "4i", 0.2141, 0, 0.288], ["S", "4i", 0.4106, 0, 0.472], ["S", "4i", 0.413, 0, 0.9884]]}}, "values": {"volume_Å3_per_atom": 30.46, "density_g_per_cm3": 5.67, "formation_energy_eV_per_atom": -0.453, "band_gap_eV": 1.09, "least_direct_gap_eV": 1.09, "magnetic_order": "none"}, "measured": ["The calculation began from the structure of COD 1540278 (Monatshefte für Chemie 115, 1133, 1984)."], "notes_on_the_results": {"notes": ["Relaxed Tl₂SnS₃: space group Cmcm, 12 atoms in the primitive cell, 30.46 Å³ per atom, 5.67 g/cm³", "The crystal began in space group C2/m with 12 atoms in the primitive cell, and ended within 0.03 Å of this higher symmetry.", "Neighbours: Tl1 has 8 S (4 at 3.33 and 4 at 3.63 Å) [TlS₈ cube]. Tl2 has 6 S (4 at 3.23 and 2 at 3.74 Å) [2 more S at 4.02 Å]. Sn has 4 S (2 at 2.40 and 2 at 2.50 Å) [SnS₄ tetrahedron, angles 104 to 112°]. S1 has 2 Sn at 2.50 Å (104° apart) and 2 Tl at 3.74 Å. S2 has 1 Sn at 2.40 Å and 6 Tl (2 at 3.23, 2 at 3.33 and 2 at 3.63 Å). The shortest Tl–Tl distance is 3.85 Å, Tl–Sn 3.86 Å and Sn–Sn 3.95 Å.", "The strongest bonds, judged by their lengths, form layers, and the shortest contact between those is Tl–S at 3.74 Å.", "Formation energy: −0.453 eV per atom, from hcp Tl (space group P6_3/mmc), grey Sn (space group Fd-3m) and orthorhombic S₈ (space group Fddd).", "Magnetism: no moments survive from a start with parallel spins.", "Band gap (BEEF-vdW): 1.09 eV, direct, at Γ. Spin–orbit coupling, which is left out, may narrow this gap. In our tests on 202 insulators with thallium, pooled over methods from PBE and r²SCAN to hybrids and G₀W₀, it took 0.15 eV off the gap in the median, and up to 1.0."]}, "run_times": {"this_calculation": ["VASP, BEEF-vdW single point (12 atoms, 25 k-points, spin-polarised, light settings): 2.2 min on 16 vCPUs (AMD EPYC).", "The learned potential PET-OMat, finite-difference Hessian to precondition DFT's relaxation, 3 runs (12 atoms): 9 to 11 s each on 4 vCPUs, summing to 29 s.", "VASP, BEEF-vdW relaxation, 3 runs (12 atoms): from 4.4 min (60 k-points, 3 steps) to 9.6 min (36 k-points, 8 steps) on 16 vCPUs (Intel Xeon), summing to 20 min.", "VASP, BEEF-vdW single point with band energies (12 atoms, 36 k-points, bands at 64 k-points): 3.9 min on 16 vCPUs (AMD EPYC).", "Together these used 7.1 vCPU-hours."]}}